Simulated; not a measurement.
{"step": "Co(acac)* → Co* + acac*", "abbreviations": {"acac": "acetylacetonate, C5H7O2"}, "face": "Co(0001)", "about": "Part of a network of reactions for the thermal atomic layer deposition of Co on itself. The slab was cut from the crystal at rev-vdW-DF2's lattice (a = 2.478, c = 4.003 Å), and is 6.0 Å thick, with its lowest 50% of atoms held. It's a magnet in rev-vdW-DF2, with up to 1.7 μB on an atom, and the learned potentials that proposed its structures take no spin. In rev-vdW-DF2's tests of this slab with Cl, CO and an adatom, a finer k-mesh than the energies' moved an energy of adsorption by up to 0.02 eV (1.2%), a wider cell (where the site was the same) by 0.01 eV (0.7%), and more held layers by 0.02 eV (0.9%), where the percentages are of those energies' mean size. r²SCAN+rVV10 makes the clean slab a stronger magnet than rev-vdW-DF2 does (1.80 μB an atom against 1.67), and can stand apart on it: counted from CH₄ and H₂, it puts a C atom 0.67 eV higher, against at most 0.13 on the pure metals without spin.", "method": "Plane-wave PAW DFT in our DFT code. rev-vdW-DF2 made the structures and vibrations, from starts that learned potentials proposed, and r²SCAN+rVV10, optB88-vdW and RPBE are single points on those structures. optB88-vdW is close kin to rev-vdW-DF2, so their agreement shows little, and RPBE has no dispersion, so it binds large fragments too weakly. A star marks what is adsorbed. Each fragment is alone in its cell on a clean face, where a film that grows is crowded and rough. Energies are electronic, with no zero-point energy unless they say so. The slab is Co64, with its lowest 32 atoms held, in a cell of 0.85 nm² by 22.5 Å, with a dipole correction. Its k-mesh is 2×2 shifted for structures and 3×3 shifted for energies, which are extrapolated from a Gaussian smearing of 0.2 eV. Each energy had a search for lower electronic states. rev-vdW-DF2's also tested for a magnet, and the other methods have spin only where it found one. Wavenumbers are with the slab held still, so by the reduced mass the stretch of a bond to one of its atoms is too low, by up to about half where that atom is much the lighter. Reactants and products are each at their lowest found, and apart, from runs that aren't among those timed here. Atoms count as bonded within 1.22 times the sum of their covalent radii plus 0.1 Å, and hollows of different stacking aren't told apart.", "search": "The learned potential PET-MAD began 32 scans, and refined the lowest, which it also tried at 24 other places. Another learned potential climbed from 32 copies of the lowest tops. DFT tried 2 of the lowest paths, and a lower one may exist. Moves between sites and conformers are taken to be faster than the step. One calculator jumped between all these structures, which is the likely cause of any warning on its trajectory's energy.", "known_errors": ["Against 15 barriers of small molecules on Ru, Rh, Ir and NiAl, derived from measurements (three are those of functionals that match molecular beams, one of them RPBE), the mean absolute error was 0.41 eV (46% of the mean size) in rev-vdW-DF2, 0.50 (55%) in r²SCAN+rVV10, 0.35 (39%) in optB88-vdW and 0.16 (18%) in RPBE. On average rev-vdW-DF2 put the 7 from the gas 0.56 eV (77%) too low, the 5 splittings on the surface 0.29 eV (31%) too low and the 3 recombinations 0.28 eV (22%) too high. In rev-vdW-DF2, 29 differences between them of over 0.2 eV (0.87 on average) were 58% off, and 86% had the right sign. So rev-vdW-DF2 missed our pass mark (0.2 eV and 25%, with differences under 50% off and 85% right in sign). RPBE met it. Trends between faces are barely tested. No measured case had a halogen, a precursor or a large ligand, or was on Mo or a silicide.", "In all 26 whole reactions that were checked against tabulated enthalpies (of metal halides, carbonyls and RuO₄), all four methods put the way from the gaseous precursor to the film too far uphill, by a mean 1.6 to 1.9 eV a molecule (47% to 57% of the mean size). Their spread doesn't show this error, and how it's shared among the steps is unknown.", "A random 162 steps were searched again on PET-MAD alone, about three times as hard and from another seed. In rev-vdW-DF2 its top was over 0.1 eV lower (about 14% of a typical barrier) in 24, and that much higher in 11. Only 10 of the lower ones were converged saddles that lead to the products, and those were at most 0.5 eV lower.", "As a test of the program alone, VASP made r²SCAN+rVV10 single points on the same structures for 1099 steps of smaller fragments without spin. Its barriers differed from our DFT code's by a mean 0.004 eV (0.6% of their mean size), and by at most 0.03."], "outcome": "The top is a saddle that was converged on DFT's forces, with a negative curvature along its mode. DFT relaxations from its two sides gave the structures before and after it. Those could stop at 0.05 eV/Å, so either may be a shelf and no true minimum.", "top_above_the_reactants_eV": {"rev-vdW-DF2": 0.54, "r²SCAN+rVV10": 0.57, "optB88-vdW": 0.52, "RPBE": 0.63, "range": "0.11 eV, 19% of their mean size (0.05 eV without RPBE)"}, "reaction_energy_eV": {"rev-vdW-DF2": 0.09, "r²SCAN+rVV10": -0.03, "optB88-vdW": 0.08, "RPBE": 0.09, "range": "0.12 eV, of values near zero (0.12 eV without RPBE)", "signs": "too near zero to tell"}, "rates": {"about": "By transition-state theory, at kT/h over the highest in free energy of the top and the two sides, with no tunnelling, diffusion or count of equivalent paths. Where two fragments meet, a constant is per site, and is to be multiplied by both coverages. The adsorbate's atoms vibrate harmonically on a rigid slab, with imaginary modes and those under 50 cm⁻¹ raised to that, which understates the entropy of what is loosely bound.", "°C": [200, 300, 400], "forward": {"rev-vdW-DF2_zero_point_change_to_the_top_eV": 0.01, "rev-vdW-DF2_prefactor_over_the_top_at_300_°C_per_s": "1.2e+12", "log10_rate_constant_per_s": {"rev-vdW-DF2": [6.2, 7.2, 7.9], "r²SCAN+rVV10": [5.8, 6.9, 7.7], "optB88-vdW": [6.4, 7.4, 8.1], "RPBE": [5.3, 6.4, 7.3], "range": [1.1, 1.0, 0.8], "range_without_RPBE": [0.6, 0.5, 0.4]}}, "backward": {"rev-vdW-DF2_zero_point_change_to_the_top_eV": -0.02, "rev-vdW-DF2_prefactor_over_the_top_at_300_°C_per_s": "3.5e+12", "log10_rate_constant_per_s": {"rev-vdW-DF2": [8.0, 8.8, 9.4], "r²SCAN+rVV10": [6.3, 7.4, 8.2], "optB88-vdW": [8.0, 8.8, 9.4], "RPBE": [7.0, 8.0, 8.7], "range": [1.7, 1.4, 1.2], "range_without_RPBE": [1.7, 1.4, 1.2]}}}, "in_rev-vdW-DF2": {"apart": {"Co(acac)*": "Co to 4 Co; C to 1 Co (×2); O to 2 Co; C to 3 Co", "Co*": "Co to 3 Co", "acac*": "C to 1 Co (×2); O to 2 Co (×2); C to 2 Co"}, "along_the_path": {"before": {"eV_against_the_top_on_the_structures_mesh": -0.12, "parting_Co1–O15_Å": 2.02, "bonded": "Co to 3 Co; C to 1 Co (×3); O to 2 Co; O to 1 Co"}, "top": {"eV_against_the_top_on_the_structures_mesh": 0.0, "parting_Co1–O15_Å": 2.71, "bonded": "Co to 3 Co; C to 1 Co (×2); O to 2 Co (×2); C to 2 Co"}, "after": {"eV_against_the_top_on_the_structures_mesh": -0.09, "parting_Co1–O15_Å": 3.97, "bonded": "Co to 3 Co; C to 1 Co (×2); O to 2 Co (×2); C to 2 Co"}}, "at_the_top": {"bonds_to_the_slab_Å": {"Co1–Co(s)": [2.21, 2.22, 2.33], "C6–Co(s)": [2.03], "O7–Co(s)": [1.98, 2.08], "C8–Co(s)": [2.24, 2.25], "C10–Co(s)": [2.02], "O15–Co(s)": [2.04, 2.15]}, "own_bonds_Å": {"C2–C6": 1.51, "C6–O7": 1.36, "C6–C8": 1.46, "C8–C10": 1.47, "C10–C11": 1.51, "C10–O15": 1.36}, "bader_charge_e": -1.04, "bader_charges_e": {"Co1": 0.12, "C2": 0.03, "C6": 0.48, "O7": -1.05, "C8": -0.17, "C10": 0.47, "C11": 0.02, "O15": -1.05}, "work_function_eV": {"clean": 5.21, "with_it": 4.01}, "d_band_centre_of_the_bonded_atoms_when_clean_eV": -1.39, "moment_of_the_cell_μB": {"clean": 106.89, "with_it": 107.64}, "largest_move_of_a_slab_atom_Å": 0.23, "wavenumbers_cm-1": "77 95 116 121 132 157 190 213 230 234 240 251 283 327 360 382 450 474 544 615 798 821 895 934 973 989 996 1092 1175 1199 1219 1340 1344 1358 1403 1405 1418 1422 2894 2903 2946 2959 3013 3017 3022", "structure_Å": "Co1 0.00 0.00 1.70; C2 -6.23 -2.90 2.93; H3 -6.03 -2.49 3.94; H4 -7.22 -2.56 2.62; H5 -6.23 -4.00 2.99; C6 -5.17 -2.41 1.98; O7 -5.24 -1.08 1.68; C8 -3.88 -3.08 1.93; H9 -3.89 -4.08 2.39; C10 -2.57 -2.43 2.00; C11 -1.55 -3.01 2.95; H12 -0.53 -2.70 2.66; H13 -1.59 -4.11 2.97; H14 -1.75 -2.62 3.97; O15 -2.48 -1.09 1.80; Co(s) 1.14 -0.86 0.00; Co(s) -0.16 1.40 -0.01; Co(s) -1.43 -0.85 0.07; Co(s) -5.10 -3.03 0.05; Co(s) -6.33 -0.81 0.05; Co(s) -3.84 -0.70 0.19; Co(s) -2.63 -3.03 0.07"}}, "doubts": ["Some of these results are doubtful; see the notes after them."], "notes_on_the_results": {"doubts": ["On a rigid slab the saddle has no imaginary mode, so its lowest one is left out of the rates."]}, "run_times": ["a search for a fragment's poses with the learned potential PET-MAD (79 atoms): 1,106 s on 16 vCPUs (Intel Xeon).", "a search for a step's saddles with the learned potential PET-MAD (79 atoms): 1,922 s on 16 vCPUs (Intel Xeon).", "rev-vdW-DF2 search for a saddle and its ends in our DFT code, with the learned potential PET-MAD choosing the steps (79 atoms): 757 s on 16 vCPUs (AMD EPYC).", "rev-vdW-DF2 relaxation of a slab in our DFT code (64 atoms): 82 s on 16 vCPUs (Intel Xeon).", "rev-vdW-DF2 single point on a slab in our DFT code, with a search for lower electronic states, 3 runs (64 to 79 atoms): 138 to 294 s each on 16 vCPUs (Intel Xeon).", "r²SCAN+rVV10 single point on a slab in our DFT code, with a search for lower electronic states, 2 runs (64 to 79 atoms): 241 to 733 s each on 16 vCPUs (AMD EPYC, Intel Xeon).", "optB88-vdW single point on a slab in our DFT code, with a search for lower electronic states, 2 runs (64 to 79 atoms): 187 to 277 s each on 16 vCPUs (AMD EPYC, Intel Xeon).", "RPBE single point on a slab in our DFT code, with a search for lower electronic states, 2 runs (64 to 79 atoms): 124 to 188 s each on 16 vCPUs (AMD EPYC, Intel Xeon).", "searches for saddles and their ends with a learned potential, and not DFT (79 atoms): 23 s on one shared H100.", "rev-vdW-DF2 force constants of an adsorbate by finite differences in our DFT code, 3 runs (79 atoms): 604 to 1,301 s each on 16 vCPUs (AMD EPYC, Intel Xeon)."]}